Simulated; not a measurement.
{"formula": "Rb2GeS3", "space_group": "C2/m", "property": "band gap under pressure", "method": {"name": "r²SCAN+rVV10, from cells of slightly less and more volume with the shape and atoms relaxed, at 0 K", "program": "dft", "known_error": "In our tests of r²SCAN on nine mostly stiff crystals without moments, the gap's dE/d ln V was on average 1.0 eV from the measured one and its dE/dP 7 meV per GPa, though a soft crystal's error per GPa can be many times that."}, "notes": ["The remaining notes are on the crystal's structure and ground state.", "The gap in r²SCAN+rVV10 is typically 20 to 30% too narrow, by our tests."], "caution": "Some of these results are doubtful; see the notes after them.", "structure": {"cell": {"a": 13.328, "b": 6.864, "c": 9.581, "beta": 124.89}, "sites": [["Rb", "4i", 0.082, 0, 0.3626], ["Rb", "4i", 0.3059, 0, 0.1844], ["Ge", "4i", 0.3804, 0, 0.8144], ["S", "4g", 0, 0.2552, 0], ["S", "4i", 0.2035, 0, 0.7739], ["S", "4i", 0.3873, 0, 0.5949]], "relaxed_in": "r²SCAN+rVV10", "starting_structure": "a measured one from the Crystallography Open Database"}, "values": {"gap_slope_with_pressure_meV_per_GPa": -2.2, "gap_slope_with_log_volume_eV": 0.04, "least_direct_gap_slope_with_log_volume_eV": -0.35, "hydrostatic_bulk_modulus_GPa": 19.6}, "ground_state": {"method": "r²SCAN+rVV10", "program": "dft", "energy_above_hull_meV_per_atom": 0, "band_gap_eV": 2.63, "magnetic_order": "none"}, "notes_on_the_results": {"notes": ["With 2% less and more volume (steps of 0.02 in ln V), and the shape and atoms relaxed, the pressure changes by +0.41 and −0.37 GPa, which is a bulk modulus of 19.6 GPa. Each 1% of volume changes a by 0.45%, b by 0.33% and c by 0.39%, and the angles too.", "The r²SCAN+rVV10 gap changes by 0 meV when squeezed and by +1 meV when stretched, so dE/d ln V is 0.04 eV and dE/dP is −2.2 meV per GPa.", "The least direct gap changes by +7 meV when squeezed and by −7 meV when stretched, so its dE/d ln V is −0.35 eV and its dE/dP is 17.6 meV per GPa.", "A slope of under 1 eV in the volume is within the method's error, so even its sign is unsure.", "The remaining notes are on the crystal's structure and ground state.", "Learned potentials relaxed some other structures of this formula and put them higher, and DFT didn't calculate them, so one may still be lower."]}, "run_times": {"this_property": ["r²SCAN+rVV10 relaxation in a fixed cell, 9 runs (12 atoms, 108 k-points): from 10 s (2 steps) to 28 s (4 steps) on 16 vCPUs (AMD EPYC), summing to 2.5 min.", "r²SCAN+rVV10 single point with band energies, 3 runs (12 atoms, 30 k-points, bands at 48 k-points): 6 to 10 s each on 16 vCPUs (AMD EPYC), summing to 22 s.", "Together these used 45 vCPU-minutes."]}}